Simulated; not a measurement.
{"material": "amorphous Al₄₈Si₃₆P₁₆ oxide", "nominal_atomic_percent": {"Al": 16.9, "O": 64.79, "P": 5.63, "Si": 12.68}, "how_its_cells_were_made": "The learned potential PET-MAD-S 1.6 cooled 6 melts of about 98 atoms (starting temperature 3600 to 4100 K) at 79 to 91 K/ps, with its pressure corrected to DFT's, to 45% of their starting temperature, and then to 300 K in a few ps. VASP, in r²SCAN+rVV10 without spin, then relaxed each glass's atoms and volume at 0 K. Springs kept the hot anions from pairing. So fast a quench leaves more disorder than a real glass has, and the composition may really crystallise or unmix.", "cell": "Number 1 of 6. One cell's values scatter about the glass's.", "atoms_in_the_cell": {"Al": 17, "O": 64, "P": 5, "Si": 13}, "structure": {"method": "A learned potential's quench, last relaxed in r²SCAN+rVV10 by our DFT code.", "cubic_cell_side_angstrom": 11.229, "positions_angstrom": {"Al": [[6.5, 6.38, 1.83], [3.99, 7.73, 7.92], [0.45, 2.07, 5.91], [10.76, 2.48, 1.08], [7.87, 8.71, 3.98], [7.45, 3.75, 9.39], [10.5, 7.83, 5.77], [9.78, 1.75, 7.77], [2.77, 4.12, 5.86], [6.96, 2.42, 7.13], [1.42, 0.22, 8.23], [3.96, 8.49, 3.81], [2.29, 4.83, 9.84], [3.35, 1.63, 2.14], [1.45, 6.63, 3.3], [1.46, 9.13, 3.91], [8.12, 6.15, 4.58]], "O": [[7.05, 2.96, 2.31], [1.61, 3.09, 5.28], [9.01, 2.33, 3.9], [4.34, 9.14, 7.03], [5.1, 9.22, 2.82], [4.5, 0.41, 1.88], [2.17, 1.06, 3.29], [2.55, 1.9, 0.64], [0.54, 7.77, 4.53], [7.33, 7.06, 3.22], [9.35, 0.06, 7.91], [7.47, 3.31, 5.78], [6.09, 3.72, 8.17], [0.26, 6.34, 2.15], [0.26, 10.17, 8.63], [0.34, 1.52, 7.62], [1.72, 5.67, 11.21], [6.73, 0.93, 4.0], [2.88, 9.54, 4.87], [1.94, 3.13, 9.8], [8.96, 10.09, 0.09], [6.83, 9.0, 9.99], [3.74, 3.58, 7.16], [2.51, 11.13, 6.95], [10.0, 2.74, 6.23], [7.03, 9.78, 5.06], [3.96, 3.19, 2.79], [6.71, 10.38, 1.22], [11.17, 6.74, 6.98], [8.7, 7.5, 11.03], [0.2, 0.76, 4.8], [4.34, 4.66, 4.82], [0.23, 1.68, 10.88], [2.49, 8.02, 2.97], [4.74, 11.17, 5.39], [5.91, 7.27, 0.53], [8.94, 7.64, 5.04], [2.19, 0.68, 9.71], [2.02, 5.72, 5.99], [1.37, 5.25, 8.36], [8.22, 5.26, 9.63], [9.28, 9.01, 8.92], [0.5, 3.84, 1.44], [8.5, 0.76, 1.96], [4.01, 4.94, 9.47], [8.32, 2.55, 8.38], [2.67, 5.32, 3.17], [8.72, 9.47, 2.71], [11.07, 1.34, 2.36], [2.25, 7.5, 7.71], [6.78, 0.79, 6.67], [7.79, 5.26, 1.03], [4.58, 9.52, 0.19], [6.77, 3.23, 10.88], [10.33, 5.51, 11.18], [9.25, 4.86, 4.63], [0.63, 10.34, 3.05], [4.6, 7.73, 9.49], [4.55, 7.26, 4.84], [10.27, 9.35, 6.64], [6.72, 5.83, 5.55], [4.71, 6.01, 7.18], [5.17, 5.39, 2.54], [9.17, 3.03, 0.68]], "P": [[1.73, 1.85, 10.59], [0.71, 0.62, 3.36], [1.38, 6.31, 7.28], [10.11, 9.97, 8.02], [4.03, 4.64, 3.19]], "Si": [[8.27, 10.45, 1.53], [6.37, 11.23, 5.31], [5.14, 10.23, 1.55], [7.69, 3.51, 0.93], [4.63, 4.5, 8.1], [0.43, 5.34, 0.9], [7.78, 1.69, 3.07], [8.91, 3.37, 5.13], [8.4, 8.93, 10.33], [5.46, 8.36, 10.66], [8.81, 5.91, 10.96], [5.18, 6.02, 5.56], [3.63, 10.29, 6.17]]}}, "density": {"method": "The volume that VASP's r²SCAN+rVV10 gave after the learned potential's quench.", "known_error": "It was 4% from the measured density (root mean square) in 45 oxide glasses and dense films.", "g_per_cm3": 2.35}, "thermal_conductivity": {"method": "Calculated by the harmonic theory of Allen and Feldman, in r²SCAN+rVV10 without spin, by our plane-wave PAW DFT code. That relaxed the cell's atoms again at its volume, to 0.003 eV/Å, and found its force constants by perturbation theory, at 500 eV and Γ. They were interpolated to 4×4×4 wavevectors, with the long-ranged forces of the Born charges. A mode's diffusivity sums its couplings to the others by the heat flux, and we gave that sum's delta function a Gaussian's standard deviation of 1.5 meV, which is four spacings of the lower half of the modes. The modes have Bose–Einstein statistics, and the structure is frozen at every temperature. Anharmonicity, the long free paths of sound waves, any electrons' heat and a film's interfaces are left out.", "known_error": "It usually reads low, and it failed its check on films. For about 55 bulk oxide glasses at room temperature, it gave a median 0.8 of the measured value, and 0.65 to 1.1 for eight in ten. About a quarter of those were measured as diffusivities, which we multiplied by our own heat capacities. For 19 oxide and nitride films the median was 0.8 too, but that range was 0.5 to 1.6, and it predicted the changes between one laboratory's films no better than assuming none. In–Zn and In–Ga–Zn oxides read 0.45 to 0.75, and no oxide of Hf or Zr could be checked. Other temperatures are nearly unchecked, and the cold values can be much lower still, as Si₃N₄'s was at 100 K.", "cautions": ["Some of these results are doubtful; see the notes after them."], "at_300_k_w_per_m_k": 0.885, "along_x_y_and_z_at_300_k_w_per_m_k": [0.866, 0.922, 0.867], "by_temperature_w_per_m_k": {"100 K": 0.449, "150 K": 0.618, "200 K": 0.736, "250 K": 0.821, "300 K": 0.885, "400 K": 0.971, "500 K": 1.02, "600 K": 1.06}, "notes_on_the_results": {"cautions": ["In this cell, some interpolated modes away from Γ are imaginary, and are left out."]}}, "dielectric_response": {"method": "Perturbation theory in r²SCAN+rVV10 by our DFT code, on a shifted 2×2×2 mesh, with the ions' part from the harmonic modes at Γ. One soft mode can dominate that part in a cell.", "known_error": "These weren't themselves checked against measurements. In 356 oxide cells both constants were a median 2% above those of a method in VASP, whose static constant erred by about 25% against measured oxides. That one was 1.6 to 1.8 times too high for five of nine films with much La or Zr, and only 0.4 to 0.6 of the four highest measured constants, those of Nb₂O₅, SrTa₂O₆, LaLuO₃ and a bismuth borate.", "electronic_dielectric_constant": 2.24, "static_dielectric_constant": 4.41, "mean_born_charges_e": {"Al": 2.67, "O": -1.61, "P": 3.47, "Si": 3.12}}, "run_times": ["r²SCAN+rVV10 relaxation, perturbation theory with a field and Allen–Feldman sums in our DFT code (99 atoms): 430 s on 16 vCPUs (AMD EPYC)."]}